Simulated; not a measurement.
{"formula": "C12H9ClN2O4", "space_group": "P-1", "property": "electric field gradients and quadrupole couplings", "method": {"name": "r²SCAN+rVV10", "program": "dft", "known_error": "In our tests on 74 crystals, 83 quadrupole couplings of various elements lay typically 10% from the measured ones, and within 25% four times in five, though small ones can be far off."}, "notes": ["The gradients are for atoms at rest. Vzz is the tensor's principal value of largest size. A coupling is the size of eQVzz/h, for the isotope's tabulated quadrupole moment Q (Stone, IAEA, INDC(NDS)-0833, 2021). A site's number counts its element's sites in the structure's order.", "Our tests had no ²H, and no ¹⁴N in a molecule. Where water or a CH₃, NH₃ or NH₄ group turns, a measured coupling is an average, and can be far smaller.", "The remaining notes are on the crystal's structure and ground state.", "In a crystal of molecules, the gap in r²SCAN+rVV10 was typically 35 to 45% narrower than by G₀W₀ in our tests."], "caution": "Some of these results are doubtful; see the notes after them.", "structure": {"cell": {"a": 5.721, "b": 9.435, "c": 10.339, "alpha": 93.04, "beta": 101.41, "gamma": 97.31}, "sites": [["C", "2i", -0.0031, 0.155, 0.2242], ["C", "2i", 0.0062, 0.1658, 0.3623], ["C", "2i", 0.1888, 0.9078, 0.5933], ["C", "2i", 0.1923, 0.2312, 0.1777], ["C", "2i", 0.2071, 0.2477, 0.4504], ["C", "2i", 0.366, 0.9886, 0.8192], ["C", "2i", 0.375, 0.9853, 0.6842], ["C", "2i", 0.3662, 0.292, -0.0043], ["C", "2i", 0.3904, 0.3112, 0.2661], ["C", "2i", 0.3929, 0.3175, 0.4043], ["C", "2i", 0.42, 0.6209, 0.7865], ["C", "2i", 0.4303, 0.6329, 0.9211], ["H", "2i", 0.039, 0.1742, -0.0174], ["H", "2i", 0.1885, 0.9006, 0.4882], ["H", "2i", 0.2085, 0.2535, 0.5553], ["H", "2i", 0.2652, 0.5592, 0.7202], ["H", "2i", 0.2847, 0.584, 0.9636], ["H", "2i", 0.3419, 0.2829, 0.8891], ["H", "2i", 0.5147, 0.0482, 0.8918], ["H", "2i", 0.4524, 0.6227, 0.5284], ["H", "2i", 0.5297, 0.0434, 0.6554], ["O", "2i", 0.0742, 0.5634, 0.1346], ["O", "2i", 0.092, 0.6177, 0.3629], ["O", "2i", 0.1055, 0.8052, 0.2194], ["O", "2i", 0.4379, 0.6771, 0.2724], ["N", "2i", 0.1859, 0.9214, 0.8652], ["N", "2i", 0.1882, 0.2272, 0.0462], ["Cl", "2i", 0.1777, 0.6648, 0.2478]], "relaxed_in": "r²SCAN+rVV10", "starting_structure": "a measured one from the Crystallography Open Database"}, "values": {"sites": {"C1": {"Vzz_1e21_V_per_m2": 1.93, "asymmetry": 0.71}, "C2": {"Vzz_1e21_V_per_m2": 3.07, "asymmetry": 0.13}, "C3": {"Vzz_1e21_V_per_m2": 3.69, "asymmetry": 0.19}, "C4": {"Vzz_1e21_V_per_m2": -2.86, "asymmetry": 0.38}, "C5": {"Vzz_1e21_V_per_m2": 3.36, "asymmetry": 0.38}, "C6": {"Vzz_1e21_V_per_m2": 3.24, "asymmetry": 0.53}, "C7": {"Vzz_1e21_V_per_m2": 3.3, "asymmetry": 0.13}, "C8": {"Vzz_1e21_V_per_m2": -3.67, "asymmetry": 0.86}, "C9": {"Vzz_1e21_V_per_m2": 2.81, "asymmetry": 0.29}, "C10": {"Vzz_1e21_V_per_m2": 3.05, "asymmetry": 0.44}, "C11": {"Vzz_1e21_V_per_m2": 4.43, "asymmetry": 0.14}, "C12": {"Vzz_1e21_V_per_m2": 3.15, "asymmetry": 0.34}, "H1": {"Vzz_1e21_V_per_m2": 3.1, "asymmetry": 0.11, "isotope": "2H", "quadrupole_coupling_size_MHz": 0.215, "highest_NQR_line_MHz": 0.167}, "H2": {"Vzz_1e21_V_per_m2": 2.81, "asymmetry": 0.05, "isotope": "2H", "quadrupole_coupling_size_MHz": 0.194, "highest_NQR_line_MHz": 0.148}, "H3": {"Vzz_1e21_V_per_m2": 2.83, "asymmetry": 0.06, "isotope": "2H", "quadrupole_coupling_size_MHz": 0.196, "highest_NQR_line_MHz": 0.15}, "H4": {"Vzz_1e21_V_per_m2": 2.7, "asymmetry": 0.04, "isotope": "2H", "quadrupole_coupling_size_MHz": 0.187, "highest_NQR_line_MHz": 0.142}, "H5": {"Vzz_1e21_V_per_m2": 2.75, "asymmetry": 0.04, "isotope": "2H", "quadrupole_coupling_size_MHz": 0.19, "highest_NQR_line_MHz": 0.144}, "H6": {"Vzz_1e21_V_per_m2": 2.73, "asymmetry": 0.05, "isotope": "2H", "quadrupole_coupling_size_MHz": 0.189, "highest_NQR_line_MHz": 0.144}, "H7": {"Vzz_1e21_V_per_m2": 2.71, "asymmetry": 0.06, "isotope": "2H", "quadrupole_coupling_size_MHz": 0.187, "highest_NQR_line_MHz": 0.143}, "H8": {"Vzz_1e21_V_per_m2": 2.78, "asymmetry": 0.06, "isotope": "2H", "quadrupole_coupling_size_MHz": 0.192, "highest_NQR_line_MHz": 0.147}, "H9": {"Vzz_1e21_V_per_m2": 2.88, "asymmetry": 0.05, "isotope": "2H", "quadrupole_coupling_size_MHz": 0.199, "highest_NQR_line_MHz": 0.152}, "O1": {"Vzz_1e21_V_per_m2": 19.5, "asymmetry": 0.01, "isotope": "17O", "quadrupole_coupling_size_MHz": 12.0, "highest_NQR_line_MHz": 3.61}, "O2": {"Vzz_1e21_V_per_m2": 19.4, "asymmetry": 0.0, "isotope": "17O", "quadrupole_coupling_size_MHz": 12.0, "highest_NQR_line_MHz": 3.6}, "O3": {"Vzz_1e21_V_per_m2": 19.9, "asymmetry": 0.03, "isotope": "17O", "quadrupole_coupling_size_MHz": 12.3, "highest_NQR_line_MHz": 3.69}, "O4": {"Vzz_1e21_V_per_m2": 19.5, "asymmetry": 0.0, "isotope": "17O", "quadrupole_coupling_size_MHz": 12.1, "highest_NQR_line_MHz": 3.63}, "N1": {"Vzz_1e21_V_per_m2": -9.22, "asymmetry": 0.23, "isotope": "14N", "quadrupole_coupling_size_MHz": 4.56, "highest_NQR_line_MHz": 3.68}, "N2": {"Vzz_1e21_V_per_m2": 2.11, "asymmetry": 0.93, "isotope": "14N", "quadrupole_coupling_size_MHz": 1.04, "highest_NQR_line_MHz": 1.02}, "Cl": {"Vzz_1e21_V_per_m2": 0.55, "asymmetry": 0.49, "Vzz_axis": "towards a neighbouring O", "isotope": "35Cl", "quadrupole_coupling_size_MHz": 1.1, "highest_NQR_line_MHz": 0.57}}}, "ground_state": {"method": "r²SCAN+rVV10", "program": "dft", "energy_above_hull_meV_per_atom": 510, "magnetic_order": "none"}, "notes_on_the_results": {"notes": ["By Löwdin's projections, Cl's p orbital along the axis of Vzz holds 1.01 electrons, and the two across it 1.01 each on average. These counts move charge from anions to cations, so they compare only between sites with like neighbours, and to about 0.03 electron. In our tests an imbalance of under 0.2 electron followed the gradient poorly.", "Where the asymmetry is near 1, Vzz's sign and axis say little.", "The remaining notes are on the crystal's structure and ground state.", "Its volume ends 7% smaller than in the measured structure from which it began. The calculation leaves out thermal and zero-point expansion."]}, "run_times": {"this_property": ["r²SCAN+rVV10 single point with electric field gradients (56 atoms, 84 k-points): 38 s on 16 vCPUs (Intel Xeon).", "r²SCAN+rVV10 single point (56 atoms, 84 k-points): 21 s on 16 vCPUs (AMD EPYC).", "Together these used 16 vCPU-minutes."]}}